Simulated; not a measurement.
{"formula": "Zn2Pd3O8", "space_group": "C2/m", "property": "spin–orbit splittings at the band edges", "method": {"name": "r²SCAN with spin–orbit coupling", "program": "dft", "known_error": "In our tests on 11 semiconductors with no atom heavier than tellurium, r²SCAN's split-off energies were typically 5% under the measured ones (in Carrier and Wei, arXiv:cond-mat/0403409), while its gaps are usually too narrow, and its spin splittings have had only one test against measurement (Sakano et al., arXiv:1205.3005)."}, "notes": ["The bands, and so the gap, were made self-consistent with spin–orbit coupling, with no atom moved.", "The crystal has an inversion, which with time reversal keeps every level twofold, so no band's spins are split.", "Coordinates of k are in the reciprocal axes of the conventional cell.", "The remaining notes are on the crystal's structure and ground state.", "The gap of an oxide of Zn, Cd, In or tetravalent Sn in r²SCAN is often half the real one."], "values": {"r²SCAN_gap_without_the_coupling_eV": 1.25, "r²SCAN_gap_with_the_coupling_eV": 1.25, "valence_top_at": "zone-boundary point k = (1, 0, 0)", "conduction_bottom_at": "near k = (0.58, 0, −0.42)", "valence_spin_splitting_meV": 0, "valence_spin_splitting_coefficient_α_eV_Å": 0, "conduction_spin_splitting_meV": 0, "conduction_spin_splitting_coefficient_α_eV_Å": 0}, "structure": {"cell": {"a": 9.688, "b": 5.918, "c": 5.197, "beta": 101.11}, "sites": [["Zn", "4i", 0.3002, 0, 0.9148], ["Pd", "2a", 0, 0, 0], ["Pd", "4h", 0, 0.2513, 0.5], ["O", "4i", 0.1063, 0, 0.3675], ["O", "4i", 0.3905, 0, 0.6129], ["O", "8j", 0.1224, 0.2279, 0.8611]], "relaxed_in": "r²SCAN", "starting_structure": "a calculated one from the Alexandria database"}, "ground_state": {"method": "r²SCAN", "program": "dft", "energy_above_hull_meV_per_atom": 28, "magnetic_order": "none"}, "notes_on_the_results": {"notes": ["Without the coupling, neither edge is a threefold level that lies clear of the other bands, so no split-off energy is given."]}, "run_times": {"this_property": ["r²SCAN+SOC single point with band energies (13 atoms, 64 k-points, with a search for the band edges over many further k-points): 12 s on 16 vCPUs (AMD EPYC)."]}}